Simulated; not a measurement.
{"fragment": "NiCl2", "formula": "NiCl2", "face": "NiAl(110)", "about": "Part of a network of reactions for the thermal atomic layer deposition of NiAl on itself. The slab was cut from the crystal at rev-vdW-DF2's lattice (a = 2.881 Å), and is 6.2 Å thick, with its lowest 50% of atoms held and Al and Ni outermost. In rev-vdW-DF2 it had the lowest surface energy of 8 endings of 5 low-index faces that aren't polar, each in its smallest cell, at chemical potentials midway between those of the film's equilibria with its two neighbouring solids. In rev-vdW-DF2's tests of this slab with Cl, CO and an adatom, a finer k-mesh than the energies' moved an energy of adsorption by up to 0.02 eV (1.2%), a wider cell (where the site was the same) by 0.01 eV (1.1%), and more held layers by 0.04 eV (2.9%), where the percentages are of those energies' mean size.", "method": "Plane-wave PAW DFT. rev-vdW-DF2 made the structures and vibrations, from starts that learned potentials proposed, and r²SCAN+rVV10, optB88-vdW and RPBE are single points on those structures. optB88-vdW is close kin to rev-vdW-DF2, so their agreement shows little, and RPBE has no dispersion, so it binds large fragments too weakly. A star marks what is adsorbed. Each fragment is alone in its cell on a clean face, where a film that grows is crowded and rough. Energies are electronic, with no zero-point energy unless they say so. The slab is Al32Ni32, with its lowest 32 atoms held, in a cell of 0.94 nm² by 22.5 Å, with a dipole correction. Its k-mesh is 2×2 shifted for structures and 3×3 for energies, which are extrapolated from a Gaussian smearing of 0.2 eV. Each energy had a search for lower electronic states. rev-vdW-DF2's also tested for a magnet, and the other methods have spin only where it found one. Free molecules and solids were relaxed in rev-vdW-DF2 too, in cells and meshes of their own, and each method has one cutoff for them and the slab. Atoms count as bonded within 1.22 times the sum of their covalent radii plus 0.1 Å, and hollows of different stacking aren't told apart. Wavenumbers are with the slab held still, so by the reduced mass the stretch of a bond to one of its atoms is too low, by up to about half where that atom is much the lighter.", "search": "The learned potential PET-MAD relaxed 112 starts, which were made by bringing the free molecule down onto the face, and as that could put its centre on the slab, 48 more that were docked. It then tried 64 changes to the lowest. Another learned potential relaxed 144 more starts. DFT relaxed 5 of the proposed structures.", "known_errors": ["Against 9 binding energies of H, O and small molecules on Ru, Rh and Ir, derived from measurements, the mean absolute error was 0.33 eV (29% of the mean size) in rev-vdW-DF2, 0.49 (43%) in r²SCAN+rVV10, 0.33 (29%) in optB88-vdW and 0.29 (25%) in RPBE. In rev-vdW-DF2, all of them were too strong. RPBE's error is mostly that of NH₃ and two alkanes, which it binds too weakly or not at all. In rev-vdW-DF2, 7 differences between them of over 0.2 eV (0.61 on average) were 25% off, and 100% had the right sign. So rev-vdW-DF2 missed our pass mark (0.2 eV and 25%, with differences under 50% off and 85% right in sign). Trends between faces are barely tested. No measured case had a halogen, a precursor or a large ligand, or was on Mo or a compound.", "In all 26 whole reactions that were checked against tabulated enthalpies (of metal halides, carbonyls and RuO₄), all four methods put the way from the gaseous precursor to the film too far uphill, by a mean 1.6 to 1.9 eV a molecule (47% to 57% of the mean size). Their spread doesn't show this error, and how it's shared among the steps is unknown.", "A random 75 early fragments were searched again, about three times as hard and from another seed. In rev-vdW-DF2 that found a state over 0.1 eV lower (3% of a mean formation energy) in 6 of them, by at most 0.8 eV. The larger ones among them had had about 50 to 65 starts on PET-MAD, where later ones have 112."], "first_starts_that_became_something_else_on_PET-MAD": {"NiCl* + Cl*": 7}, "adsorption_energy_eV": {"reaction": "NiCl2(g) → NiCl2*", "unpaired_electrons_in_the_gas": 2, "rev-vdW-DF2": -3.1, "r²SCAN+rVV10": -2.76, "optB88-vdW": -3.09, "RPBE": -2.0, "range": "1.10 eV, 40% of their mean size (0.34 eV without RPBE)", "signs": "agree"}, "formation_energy_eV": {"reaction": "Ni(solid) + 2 HCl(g) → NiCl2* + H2(g)", "rev-vdW-DF2": -1.67, "r²SCAN+rVV10": -1.69, "optB88-vdW": -1.82, "RPBE": -1.04, "range": "0.78 eV, 50% of their mean size (0.15 eV without RPBE)", "signs": "agree"}, "desorption": {"about": "Whole, by detailed balance with an ideal gas, assuming that every collision sticks with no barrier, on 15 sites a nm². It may react sooner. The adsorbate's atoms vibrate harmonically on a rigid slab, with imaginary modes and those under 50 cm⁻¹ raised to that, which understates the entropy of what is loosely bound.", "°C": [200, 300, 400], "rev-vdW-DF2_zero_point_change_on_adsorbing_eV": 0.02, "free_energy_of_adsorption_at_10_Pa_eV": {"rev-vdW-DF2": [-1.83, -1.58, -1.32], "r²SCAN+rVV10": [-1.5, -1.24, -0.99], "optB88-vdW": [-1.82, -1.57, -1.32], "RPBE": [-0.73, -0.48, -0.23]}, "log10_rate_constant_per_s": {"rev-vdW-DF2": [-15.6, -10.0, -6.1], "r²SCAN+rVV10": [-12.1, -7.1, -3.6], "optB88-vdW": [-15.6, -10.0, -6.1], "RPBE": [-4.0, -0.4, 2.1], "range": [11.6, 9.6, 8.2], "range_without_RPBE": [3.5, 2.9, 2.5]}}, "in_rev-vdW-DF2": {"bonded": "Ni to 2 Al and 2 Ni; Cl to 1 Al (×2)", "bonds_to_the_slab_Å": {"Ni1–Ni(s)": [2.49, 2.49], "Ni1–Al(s)": [2.65, 2.65], "Cl2–Al(s)": [2.34], "Cl3–Al(s)": [2.34]}, "own_bonds_Å": {"Ni1–Cl2": 2.15, "Ni1–Cl3": 2.15}, "bader_charge_e": -1.13, "bader_charges_e": {"Ni1": 0.21, "Cl2": -0.67, "Cl3": -0.67}, "work_function_eV": {"clean": 4.89, "with_it": 5.1}, "d_band_centre_of_the_bonded_atoms_when_clean_eV": -1.53, "largest_move_of_a_slab_atom_Å": 0.1, "wavenumbers_cm-1": "48 57 58 132 135 178 190 270 349", "poses_and_their_eV_above_it_on_the_structures_mesh": [["Ni to 2 Al and 2 Ni; Cl to 1 Al (×2)", 0.0], ["Ni to 2 Al and 2 Ni; Cl to 1 Al (×2)", 0.09], ["Ni to 2 Al and 2 Ni; Cl to 1 Ni (×2)", 0.1], ["Ni to 2 Al and 2 Ni; Cl to 1 Ni (×2)", 0.23]], "structure_Å": "Ni1 0.00 0.00 1.79; Cl2 1.69 -1.18 2.43; Cl3 -1.68 1.18 2.44; Al(s) -1.66 1.17 0.10; Al(s) 1.66 -1.17 0.10; Ni(s) 0.88 1.25 -0.17; Ni(s) -0.88 -1.25 -0.17"}, "run_times": ["a search for a fragment's poses with the learned potential PET-MAD (67 atoms): 563 s on 16 vCPUs (AMD EPYC).", "relaxations with a learned potential, and not DFT (67 atoms): 23 s on one shared H100.", "rev-vdW-DF2 relaxation of a slab, 6 runs (64 to 67 atoms): 23 to 195 s each on 16 vCPUs (AMD EPYC).", "rev-vdW-DF2 single point on a slab, with a search for lower electronic states, 3 runs (64 to 67 atoms): 11 to 200 s each on 16 vCPUs (AMD EPYC).", "r²SCAN+rVV10 single point on a slab, with a search for lower electronic states, 2 runs (64 to 67 atoms): 66 to 71 s each on 16 vCPUs (AMD EPYC).", "optB88-vdW single point on a slab, with a search for lower electronic states, 2 runs (64 to 67 atoms): 18 to 27 s each on 16 vCPUs (AMD EPYC).", "RPBE single point on a slab, with a search for lower electronic states, 2 runs (64 to 67 atoms): 17 to 25 s each on 16 vCPUs (AMD EPYC).", "rev-vdW-DF2 force constants of an adsorbate by finite differences in the DFT code (67 atoms): 170 s on 16 vCPUs (AMD EPYC)."]}